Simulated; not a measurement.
{"film": "amorphous MgSiO₃", "guest": "Ta", "charge": "0", "method": "Plane-wave PAW DFT in our DFT code, at Γ, in fixed periodic cells with one added atom of the guest. Many starts were proposed by a learned potential, and r²SCAN found every structure here, with a cutoff of 330 eV, coarse grids and a held total spin. Energies are single points at those structures, with a free spin and the program's search for lower electronic states, in r²SCAN, r²SCAN+rVV10 and PBEsol at 570 eV, and in HSE06 and DD-PBE0 at 510 eV. (The cutoffs are smooth, and the program's warnings quote their upper ends, 10% higher.) Another method may prefer another site, spin or path than r²SCAN's. DD-PBE0 is PBE0 with 1/ε∞ of exact exchange, here 0.4. A full shell with a wide gap was tested for a magnetic state only in r²SCAN. There is no spin–orbit coupling, and no thermal or zero-point term. A cell's highest filled and lowest empty Kohn–Sham levels are given where they lie at the guest, shifted for its images, which can put them outside the gap.", "cells": "The film is modelled by 5 periodic cells, with no surface, which were chosen from 8 for a low energy and a wide gap. They were quenched from the melt, with springs to keep hot anions from pairing: 5 by the learned potential NEP89, under 1 GPa, at a median of about 9 K/ps. The learned potential PET-MAD-S 1.6 then annealed each briefly and kept whichever of 210 or more local disturbances lowered it, and r²SCAN+rVV10 relaxed it to zero stress. This record uses 2 of them.", "check_against_measurements": "This film and charge haven't been checked. In the method's main check, which it missed, singly charged ions' barriers in SiO₂ and As₂Se₃ were about a quarter too low. Six looser comparisons were from 56% too low to 31% too high, and four disputed or doubtful measurements were missed by factors of 2 to 9.", "known_errors": "Cells' barriers scatter by a median 21% of their mean. A missed chain leaves a barrier too high, and a missed site too low. Searched twice as hard from another seed, 11 barriers under 2.8 eV moved by a mean of 7% (37% at worst). Higher ones are usually too high: 11 moved by a mean of 12% (39% at worst), mostly downwards. The RPA, at r²SCAN's structures, differed from 113 full shells' barriers by a mean of 4%, and VASP's r²SCAN from 14 barriers by 1%. In cells four times as large, 9 barriers at charge +1 moved by a mean of 1.4%, and 3 other saddles weren't found again. Real films have rarer and deeper traps, and other defects, than a few small cells do.", "film_alone": {"atoms_in_a_cell": {"Mg": 22, "O": 66, "Si": 22}, "density_g_per_cm3": 2.81, "r²SCAN_permittivity_at_Γ_as_a_median_of_three_cells": {"static": 7.14, "optical": 2.53}, "gap_at_Γ_eV": {"r²SCAN": 4.49, "r²SCAN+rVV10": 4.39, "PBEsol": 3.8, "HSE06": 5.57, "DD-PBE0": 7.84}}, "definitions": "A cell's barrier is the highest top on the lowest chain of hops found that takes the guest from its lowest site to a site at least 10 Å away, and counts from the lowest site. The search, in r²SCAN, pulled the guest from the low sites in many directions, ran elastic bands between some of them, converged the saddles that mattered, and relaxed to both sides of each. The other methods were run only at the first site and r²SCAN's one or two highest tops, so they can miss their own highest. It's that atom's own barrier, with no field and no other defect. The charge is the whole cell's, and the barrier has no correction for its images. The film's strain energy is that of its atoms as they stand, with the guest taken away, over the untouched film. Its lasting change compares the last site with the first, each emptied and relaxed. Two of the film's atoms count as bonded up to 0.33 Å over their covalent radii's sum, unless both are Si, Ge, B or P and they share two or more N, O or C neighbours. A bond is listed as broken or made only if their distance also changes by over 0.5 Å, and a metal's contacts with metals, Si or Ge aren't listed.", "this_charge's_mean_energy_over_the_stablest_at_mid-gap_eV": {"HSE06": 3.06}, "methods_spread_percent_of_r²SCAN's": 10, "methods_agree_on_the_cells'_order": false, "by_cell": {"cell 1": {"search": "415 pulls (121 of them drawing together atoms of the film that had lost a bond) and 21 bands met 293 sites and 23 converged saddles, in 21,477 force calls, of which the last 7,335 gained little or nothing.", "r²SCAN": {"lowest_site": {"film's_bonds_changed": {"broken": {"Si–O": 2}, "made": {"Mg–O": 1}}, "neighbours_Å": "O 1.74, O 2.11, Si 2.56, Si 2.56, O 2.60", "guest's_Bader_charge_e": 1.84, "cell's_moment_μB": 1.0, "guest's_Hirshfeld_moment_μB": 0.71, "highest_filled_level": {"over_the_film's_valence_edge_eV": 2.28, "share_on_the_guest": 0.62}, "lowest_empty_level": {"over_the_film's_valence_edge_eV": 3.95, "share_on_the_guest": 0.5}, "film's_strain_energy_eV": 10.64, "atoms_within_3.6_Å_of_the_guest_xyz": "O -1.27 -0.82 0.85; O 1.31 0.85 1.42; Si -1.21 -0.35 -2.23; Si -1.14 2.29 -0.16; O 0.89 -2.36 -0.60; O 1.24 -2.01 2.01; Si 0.80 2.34 1.89; O 2.93 -1.21 0.40; Si 1.98 -2.52 0.62; O -0.51 3.04 1.20; O -0.22 -1.57 -2.93; O 2.93 0.33 -1.73; O -2.76 2.18 0.28; Si 0.26 -2.89 -2.03; O -2.62 -1.17 -2.15; Mg 2.66 -0.41 2.39"}, "highest_top": {"distance_from_the_lowest_site_Å": 9.7, "film's_bonds_changed_since_then": {"broken": {"Mg–O": 7, "Si–O": 3}, "made": {"Mg–O": 8, "Si–O": 5}}, "neighbours_Å": "O 1.86, O 1.94, O 2.00, O 2.71, Mg 3.00, Mg 3.27, Mg 3.33", "guest's_Bader_charge_e": 1.27, "cell's_moment_μB": 1.0, "guest's_Hirshfeld_moment_μB": 0.69, "highest_filled_level": {"over_the_film's_valence_edge_eV": 2.44, "share_on_the_guest": 0.6}, "lowest_empty_level": {"over_the_film's_valence_edge_eV": 3.73, "share_on_the_guest": 0.62}, "film's_strain_energy_eV": 13.46, "atoms_within_3.6_Å_of_the_guest_xyz": "O 1.79 -0.48 -0.16; O -0.89 -1.17 1.26; O -1.01 1.54 0.78; O 0.37 -2.65 -0.47; Si 1.90 -2.13 -0.13; Mg -1.98 0.31 2.19; Mg 1.57 1.82 -1.79; O -2.72 0.12 -1.34; Mg -1.49 1.41 -2.54; Mg 0.35 -0.55 -3.27; Si -1.73 2.97 0.14; Si -1.75 -2.42 1.91"}, "hops": [{"top_eV": 2.99, "neighbours_at_the_top_Å": "O 2.05, O 2.08, O 2.36, O 2.51, Si 2.52, Si 3.40", "next_site_eV": 2.36, "neighbours_there_Å": "O 2.04, O 2.12, O 2.15, Si 2.44, O 2.48, Si 2.60", "guest_moves_Å": 2.2, "film's_largest_move_Å": 2.2, "lesser_sites_passed": 2}, {"top_eV": 4.3, "neighbours_at_the_top_Å": "O 2.06, O 2.14, O 2.17, O 2.31, Si 2.38", "next_site_eV": 2.08, "neighbours_there_Å": "O 1.92, O 2.18, O 2.19, O 2.19, O 2.22, Si 2.36, Si 2.40", "guest_moves_Å": 2.4, "film's_largest_move_Å": 2.1}, {"top_eV": 3.44, "top_is": "the highest point of a pull or a band, as no saddle converged", "neighbours_at_the_top_Å": "O 1.83, O 2.14, O 2.20, O 2.33, Si 2.39, Si 2.42", "next_site_eV": 2.44, "neighbours_there_Å": "O 1.77, O 2.15, O 2.23, O 2.44, Si 2.45, Si 2.48", "guest_moves_Å": 1.9, "film's_largest_move_Å": 2.7, "lesser_sites_passed": 1}, {"top_eV": 3.29, "neighbours_at_the_top_Å": "O 1.76, O 2.06, O 2.24, O 2.42, Si 2.46, Si 2.51", "next_site_eV": 2.38, "guest_moves_Å": 1.6, "film's_largest_move_Å": 1.7, "lesser_sites_passed": 1}, {"top_eV": 4.39, "next_site_eV": 3.2, "guest_moves_Å": 2.5, "film's_largest_move_Å": 1.8, "lesser_sites_passed": 2}, {"top_eV": 4.52, "neighbours_at_the_top_Å": "O 1.86, O 1.94, O 2.00, O 2.71, Mg 3.00, Mg 3.27, Mg 3.33", "next_site_eV": 3.3, "neighbours_there_Å": "O 1.89, O 1.94, O 1.94, Mg 3.65", "guest_moves_Å": 1.9, "film's_largest_move_Å": 2.1, "lesser_sites_passed": 1}], "film's_bonds_changed_at_the_end": {"broken": {"Mg–O": 5, "Si–O": 3}, "made": {"Mg–O": 6, "Si–O": 5}}, "lasting_change_in_the_film_eV": 5.2}}, "cell 2": {"search": "6 paths that a learned potential proposed, 321 pulls (119 of them drawing together atoms of the film that had lost a bond) and 10 bands met 253 sites and 34 converged saddles, in 18,295 force calls, of which the last 7,864 gained little or nothing.", "r²SCAN": {"lowest_site": {"film's_bonds_changed": {"broken": {"Mg–O": 9, "Si–O": 2}, "made": {"Mg–O": 8}}, "neighbours_Å": "O 1.83, O 2.12, O 2.12, Si 2.53, Si 2.60", "guest's_Bader_charge_e": 1.78, "cell's_moment_μB": 1.0, "guest's_Hirshfeld_moment_μB": 0.72, "highest_filled_level": {"over_the_film's_valence_edge_eV": 1.99, "share_on_the_guest": 0.64}, "lowest_empty_level": {"over_the_film's_valence_edge_eV": 3.82, "share_on_the_guest": 0.54}, "film's_strain_energy_eV": 9.94, "atoms_within_3.6_Å_of_the_guest_xyz": "O -0.98 0.19 1.53; O 0.98 1.12 -1.50; O -1.31 0.35 -1.63; Si -0.21 -2.52 -0.01; Si 2.27 -0.60 1.14; Si -0.31 1.31 -2.48; Si -1.20 1.56 2.39; Mg -2.28 -1.41 -1.91; O 3.24 0.53 0.45; O -0.28 -2.95 1.59; O -0.01 2.63 2.12; O -1.64 -2.90 -0.71; Mg 3.01 1.02 -1.48"}, "highest_top": {"distance_from_the_lowest_site_Å": 11.4, "film's_bonds_changed_since_then": {"broken": {"Mg–O": 20, "Si–O": 1}, "made": {"Mg–O": 22, "Si–Si": 1}}, "guest's_Bader_charge_e": 2.19, "cell's_moment_μB": 1.0, "guest's_Hirshfeld_moment_μB": 0.77, "highest_filled_level": {"over_the_film's_valence_edge_eV": 1.9, "share_on_the_guest": 0.66}, "lowest_empty_level": {"over_the_film's_valence_edge_eV": 2.96, "share_on_the_guest": 0.58}, "film's_strain_energy_eV": 15.7, "atoms_within_3.6_Å_of_the_guest_xyz": "O -1.42 0.59 1.18; O 1.81 -0.23 0.73; O 0.35 2.05 0.25; O 0.64 -2.10 -0.23; Si -1.34 0.05 -2.13; Si 2.14 -1.41 -0.37; O 1.83 -0.62 -1.76; Si -0.85 2.14 1.34; O -2.62 -0.46 -1.17; Mg -2.04 -1.28 1.98; O -0.18 -1.99 2.42; O -0.95 -1.15 -3.17"}, "hops": [{"top_eV": 3.66, "top_is": "the highest point of a pull or a band, as no saddle converged", "neighbours_at_the_top_Å": "O 1.85, O 2.01, O 2.07, Si 2.60", "next_site_eV": 0.57, "neighbours_there_Å": "O 1.83, O 2.10, O 2.12, Si 2.52, Si 2.61", "guest_moves_Å": 0.1, "film's_largest_move_Å": 1.0, "lesser_sites_passed": 1}, {"top_eV": 3.58, "neighbours_at_the_top_Å": "O 1.96, O 2.01, O 2.05, O 2.38, O 2.85", "next_site_eV": 2.29, "neighbours_there_Å": "O 1.96, O 1.97, O 2.15, O 2.27, O 2.60", "guest_moves_Å": 3.2, "film's_largest_move_Å": 1.1, "lesser_sites_passed": 3}, {"top_eV": 4.12, "top_is": "the highest point of a pull or a band, as no saddle converged", "neighbours_at_the_top_Å": "O 2.01, O 2.11, O 2.17, O 2.30, O 2.39, O 2.92, Mg 3.44", "next_site_eV": 2.51, "neighbours_there_Å": "O 1.96, O 1.98, O 2.16", "guest_moves_Å": 1.2, "film's_largest_move_Å": 0.5}, {"top_eV": 4.04, "top_is": "the highest point of a pull or a band, as no saddle converged", "neighbours_at_the_top_Å": "O 2.05, O 2.20, O 2.22, O 2.27", "next_site_eV": 1.75, "neighbours_there_Å": "O 1.84, O 1.95, O 2.19, O 2.22, Mg 3.16", "guest_moves_Å": 4.2, "film's_largest_move_Å": 2.2, "lesser_sites_passed": 7}, {"top_eV": 4.2, "top_is": "the highest point of a pull or a band, as no saddle converged", "neighbours_at_the_top_Å": "O 2.03, O 2.08, O 2.27, O 2.33, O 2.42, O 2.92", "next_site_eV": 2.28, "neighbours_there_Å": "O 1.97, O 2.00, O 2.08, O 2.15, O 2.24, Si 2.79", "guest_moves_Å": 2.2, "film's_largest_move_Å": 1.9, "lesser_sites_passed": 4}, {"top_eV": 4.46, "next_site_eV": 2.63, "neighbours_there_Å": "O 1.98, O 1.99, O 2.08, O 2.11, O 2.19, Si 2.63", "guest_moves_Å": 2.8, "film's_largest_move_Å": 2.1, "lesser_sites_passed": 4}], "film's_bonds_changed_at_the_end": {"broken": {"Mg–O": 19, "Si–O": 1}, "made": {"Mg–O": 21, "Si–Si": 1}}, "lasting_change_in_the_film_eV": 1.81}}}, "doubts": ["Some of these results are doubtful; see the notes after them."], "notes_on_the_results": {"doubts": ["In cell 1 the guest leaves the film damaged, so a lower way probably exists, which may be a collective one.", "In cell 2 the guest leaves the film damaged, so a lower way probably exists, which may be a collective one."]}, "run_times": ["further relaxations at one charge, in r²SCAN at the searches' cutoff, in our DFT code, 2 runs (111 atoms): 169 to 188 s each on one H100.", "a stretch of the search for hops, in r²SCAN at the searches' cutoff, in our DFT code, 4 runs (111 atoms): 874 to 4,171 s each on one H100.", "searches for saddles and their ends with a learned potential, and not DFT, 4 runs (111 atoms): 859 to 1,032 s each on one shared H100.", "single points in r²SCAN, with the search for lower states, in our DFT code, 8 runs (110 to 111 atoms): 176 to 1,449 s each on 8 vCPUs (AMD EPYC 9755).", "single points in r²SCAN, then r²SCAN+rVV10, then PBEsol, with the search for lower states, in our DFT code, 5 runs (111 atoms): 245 to 510 s each on 8 vCPUs (AMD EPYC 9755).", "single points in HSE06, then DD-PBE0, with the search for lower states, in our DFT code, 5 runs (111 atoms): 28 to 44 s each on one H100.", "relaxations of the film with the guest taken out, in r²SCAN at the searches' cutoff, in our DFT code, 2 runs (110 atoms): 496 to 800 s each on 4 vCPUs (AMD EPYC 9755).", "saddles from proposed paths, in r²SCAN at the searches' cutoff, in our DFT code (111 atoms): 414 s on one H100."]}